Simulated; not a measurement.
{"formula": "BaInSn4", "space_group": "F-43m", "property": "plasma frequency and Fermi velocity", "method": {"name": "r²SCAN", "program": "The DFT code and BoltzTraP2 26.3.1", "known_error": "In our tests on 28 metals, its plasma frequencies missed the measured ones by 13% in the median and were mostly too high, most of all in the magnets Fe and FeSn, at 1.7 and 2.6 times the measured."}, "notes": ["BoltzTraP2 interpolated the bands from 4735 irreducible k-points. The sums over the Fermi surface are at 300 K, without spin–orbit coupling. The plasma frequency is Drude's, unscreened. All electrons are taken to have one mean free path λ, which isn't calculated. Correlations that make electrons heavier are left out.", "The remaining notes are on the crystal's structure and ground state.", "r²SCAN puts grey tin, the reference for Sn, about 0.1 eV per atom too far below white tin, the metal (against the real difference in Mehl et al., arXiv:2010.07168). So a metal's formation energy can be about 0.1 eV too high for each Sn atom, as our fit to measured intermetallics also finds, with a wide scatter. That changes its energy above the hull only where elemental Sn is a competing phase."], "values": {"plasma_frequency_eV": 3.55, "rms_fermi_velocity_1e5_m_per_s": 5.52, "resistivity_times_mean_free_path_1e-16_ohm_m2": 24.8}, "structure": {"cell": {"a": 9.011}, "sites": [["Ba", "4a", 0, 0, 0], ["In", "4c", 0.25, 0.25, 0.25], ["Sn", "16e", 0.6261, 0.6261, 0.6261]], "relaxed_in": "r²SCAN", "starting_structure": "a calculated one from the Alexandria database"}, "ground_state": {"method": "r²SCAN", "program": "dft", "energy_above_hull_meV_per_atom": 143, "magnetic_order": "none"}, "notes_on_the_results": {"notes": ["On their own k-mesh, these sums have 0.48 states per eV and atom at the Fermi level.", "The remaining notes are on the crystal's structure and ground state.", "Another structure of this formula, one from Alexandria in space group Immm, lies 97 meV per atom below the crystal."]}, "run_times": {"this_property": ["r²SCAN single point with band energies, 3 runs (6 atoms, 6×6×6 k-mesh): from 6 s (bands at 22 k-points) to 14 s (bands at 120 k-points) on 4 vCPUs, summing to 31 s.", "r²SCAN single point with band energies, 11 runs (6 atoms, 6×6×6 k-mesh): from 9 s (bands at 320 k-points) to 92 s (bands at 2,368 k-points) on 16 vCPUs, summing to 5.7 min.", "BoltzTraP2, band interpolation and Boltzmann transport, 6 runs (6 atoms): from 10 s (7 bands, 22 irreducible k-points) to 48 s (7 bands, 1,771 irreducible k-points) on 4 vCPUs (Intel Xeon), summing to 2.0 min.", "BoltzTraP2, band interpolation and Boltzmann transport (6 atoms, 7 bands, 4,735 irreducible k-points): 3.7 min on 32 vCPUs (AMD EPYC).", "Together these used 3.6 vCPU-hours."]}}